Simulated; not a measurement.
{"formula": "Ba3Sn2Sb2", "space_group": "C2/m", "property": "Mössbauer parameters", "of": {"nucleus": "119Sn"}, "method": {"name": "r²SCAN+rVV10", "program": "dft", "known_error": "In our tests its isomer shifts missed 27 measured ones by 0.12 mm/s on average, and its splittings were typically a quarter off, and too large for tin(II)."}, "notes": ["The parameters are for atoms at rest. Velocities are for the γ ray of 23.87 keV. The splitting has the sign of eQVzz, for the excited level's tabulated quadrupole moment Q of −132 mb (Stone, IAEA, INDC(NDS)-0833, 2021).", "The isomer shift is against CaSnO₃ or SnO₂, from the density at the nucleus by a straight line that is fitted to the measured shifts of 27 sites. How well it ranks similar crystals hasn't been tested.", "Spin–orbit coupling is left out, which can move the gradients at and beside Sn and Sb. In our tests it moved some heavy elements' by next to nothing, and Bi's in Bi₂Se₃ by over half."], "caution": "The crystal's structure or ground state is in some doubt; see the notes after the results.", "values": {"sites": {"Sn": {"isomer_shift_mm_per_s": 2.2, "quadrupole_splitting_mm_per_s": 1.1, "Vzz_1e21_V_per_m2": -12.9, "asymmetry": 0.43, "Vzz_axis": "at 79° to its shortest bond (to Sb)"}}}, "structure": {"cell": {"a": 13.076, "b": 4.805, "c": 9.747, "beta": 120.39}, "sites": [["Ba", "2a", 0, 0, 0], ["Ba", "4i", 0.165, 0, 0.6199], ["Sn", "4i", 0.2906, 0, 0.1045], ["Sb", "4i", 0.4581, 0, 0.7012]], "relaxed_in": "r²SCAN+rVV10", "starting_structure": "a calculated one from the Alexandria database"}, "ground_state": {"method": "r²SCAN+rVV10", "program": "dft", "energy_above_hull_meV_per_atom": 31, "magnetic_order": "none"}, "notes_on_the_results": {"notes": ["By Löwdin's projections, Sn's valence shell holds 1.40 s and 2.69 p electrons, of which the p orbital along the axis of Vzz holds 1.03 electrons, and the two across it 0.83 each on average. These counts move charge from anions to cations, so they compare only between sites with like neighbours, and to about 0.03 electron. In our tests such counts followed large changes of a gradient, but not always those of about 10%. In a few test crystals an s electron was worth about +3.6 mm/s of shift, and a p electron −0.4.", "The remaining notes are on the crystal's structure and ground state.", "In r²SCAN+rVV10, a gap as narrow as this crystal's is often half the real one, or less."]}, "run_times": {"this_property": ["r²SCAN+rVV10 single point with electric field gradients (7 atoms, 180 k-points): 21 s on 4 vCPUs (AMD EPYC).", "r²SCAN+rVV10 single point (7 atoms, 180 k-points): 29 s on 4 vCPUs (AMD EPYC).", "Together these used 3.3 vCPU-minutes."]}}